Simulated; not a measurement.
{"material": "amorphous Lu₂O₃ on GaN", "family": "amorphous insulators on GaN and silicon carbide", "design": {"channel": "GaN", "host": "Lu", "guest": null, "share": 0.3, "nitrogen": 0}, "what": "one periodic stack of amorphous Lu₂O₃ and GaN(0001), with two interfaces", "formula": "Ga120Lu42H18N120O72", "method": "Quenched from the melt with the learned potential PET-MAD, and partly relaxed in r²SCAN with the channel's inner planes held. The barriers use this stack's line-up, HSE06 edges for the channel, and dielectric-dependent PBE0 edges for the vibrating glass. The channel is two mirrored halves, whose backs are capped with hydrogen and face each other across a gap.", "check_against_measurements": {"summary": "Barriers for holes were compared with 18 photoemission values from three groups, mostly of simple oxides on GaN. A change of insulator within one group's values was 0.63 eV off, against 1.03 eV for predicting no change, but among the metal oxides alone it was hardly better than predicting no change. Barriers for electrons failed the same check (1.6 eV off, no better than no change), and oxynitrides, the interface's own dipole and the other properties are unchecked.", "properties": {"barrier for holes": {"bar": "missed, with an error in a change of 0.63 eV, where 0.5 was allowed and predicting no change gives 1.03", "least_change_taken_as_resolved": "0.65 eV"}}, "failed": {"barrier for electrons": "an error in a change of 1.63 eV, against a bar of 0.50 and 1.60 for predicting no change"}}, "known_limit": "Against 12 measured cases on GaN and SiC, ten of this method's conduction edges were within about 0.8 eV, as often high as low. MgO's was about 3 eV too low, and that of an oxide of Al and Ti 1.5 eV too high. So a change in the barrier for electrons between insulators was no better than predicting none.", "caveats": ["By our own rule, a cell is partly crystallised if its cations' strongest Bragg peak is over half a perfect crystal's. Glassy ones have 0.15 to 0.4 of it, and some lie between.", "The hybrid's gaps of these glasses can miss those of real films by about 2 eV either way. Silica's is 9.9 eV against a measured 8.9 (Afanas'ev and Stesmans, 2000), and MgO's barriers on GaN are 2.3 eV for holes and 0.1 for electrons, against a measured 1.2 and 2.8 (Supardan and colleagues, 2019)."], "quench_ps": 13.8, "partly_crystallised": false, "strongest_bragg_peak_of_the_cations": 0.254, "barriers_ev": {"electrons": 0.83, "holes": 1.51}, "r2scan_gap_at_one_k_point_ev": 2.413, "largest_force_left_ev_angstrom": 0.077, "structure_from_learned_potential": {"lattice_angstrom": [[9.567, 5.524, 0.0], [-9.567, 5.524, 0.0], [0.0, 0.0, 45.267]], "sites_fractional": [["Ga", 0.9981, 0.5011, 0.6203], ["Ga", 0.1668, 0.832, 0.6194], ["Ga", 0.0013, 0.0002, 0.6202], ["Ga", 0.1666, 0.3323, 0.6184], ["Ga", 0.3305, 0.6655, 0.6183], ["Ga", 0.3336, 0.1688, 0.6181], ["Ga", 0.5048, 0.5001, 0.6189], ["Ga", 0.6654, 0.8305, 0.6201], ["Ga", 0.4941, 0.9905, 0.6223], ["Ga", 0.6608, 0.3259, 0.6185], ["Ga", 0.8332, 0.6654, 0.6209], ["Ga", 0.8334, 0.1693, 0.6193], ["N", 0.1635, 0.6645, 0.6049], ["N", 0.3334, 0.9992, 0.6058], ["N", 0.1648, 0.1656, 0.605], ["N", 0.3349, 0.4989, 0.6056], ["N", 0.4997, 0.8312, 0.6058], ["N", 0.5003, 0.3339, 0.6042], ["N", 0.6704, 0.6677, 0.6053], ["N", 0.834, 0.0002, 0.6064], ["N", 0.6612, 0.1583, 0.606], ["N", 0.8293, 0.4973, 0.6061], ["N", 0.9988, 0.8323, 0.6063], ["N", 0.001, 0.3354, 0.6054], ["Ga", 0.1659, 0.6662, 0.5622], ["Ga", 0.3339, 0.9997, 0.5627], ["Ga", 0.1661, 0.1662, 0.5621], ["Ga", 0.3338, 0.4999, 0.5623], ["Ga", 0.5004, 0.8338, 0.5626], ["Ga", 0.5003, 0.3338, 0.5617], ["Ga", 0.6676, 0.6671, 0.5625], ["Ga", 0.8336, 1.0, 0.5629], ["Ga", 0.6655, 0.1648, 0.5627], ["Ga", 0.8329, 0.5, 0.5627], ["Ga", 0.9996, 0.8331, 0.5628], ["Ga", 0.0001, 0.3339, 0.5624], ["N", 0.0, 0.5, 0.5483], ["N", 0.1667, 0.8333, 0.5483], ["N", 0.0, 0.0, 0.5483], ["N", 0.1667, 0.3333, 0.5483], ["N", 0.3333, 0.6667, 0.5483], ["N", 0.3333, 0.1667, 0.5483], ["N", 0.5, 0.5, 0.5483], ["N", 0.6667, 0.8333, 0.5483], ["N", 0.5, 0.0, 0.5483], ["N", 0.6667, 0.3333, 0.5483], ["N", 0.8333, 0.6667, 0.5483], ["N", 0.8333, 0.1667, 0.5483], ["Ga", 0.0, 0.5, 0.5051], ["Ga", 0.1667, 0.8333, 0.5051], ["Ga", 0.0, 0.0, 0.5051], ["Ga", 0.1667, 0.3333, 0.5051], ["Ga", 0.3333, 0.6667, 0.5051], ["Ga", 0.3333, 0.1667, 0.5051], ["Ga", 0.5, 0.5, 0.5051], ["Ga", 0.6667, 0.8333, 0.5051], ["Ga", 0.5, 0.0, 0.5051], ["Ga", 0.6667, 0.3333, 0.5051], ["Ga", 0.8333, 0.6667, 0.5051], ["Ga", 0.8333, 0.1667, 0.5051], ["N", 0.1667, 0.6667, 0.4909], ["N", 0.3333, 1.0, 0.4909], ["N", 0.1667, 0.1667, 0.4909], ["N", 0.3333, 0.5, 0.4909], ["N", 0.5, 0.8333, 0.4909], ["N", 0.5, 0.3333, 0.4909], ["N", 0.6667, 0.6667, 0.4909], ["N", 0.8333, 1.0, 0.4909], ["N", 0.6667, 0.1667, 0.4909], ["N", 0.8333, 0.5, 0.4909], ["N", 0.0, 0.8333, 0.4909], ["N", 1.0, 0.3333, 0.4909], ["Ga", 0.1667, 0.6667, 0.4477], ["Ga", 0.3333, 1.0, 0.4477], ["Ga", 0.1667, 0.1667, 0.4477], ["Ga", 0.3333, 0.5, 0.4477], ["Ga", 0.5, 0.8333, 0.4477], ["Ga", 0.5, 0.3333, 0.4477], ["Ga", 0.6667, 0.6667, 0.4477], ["Ga", 0.8333, 1.0, 0.4477], ["Ga", 0.6667, 0.1667, 0.4477], ["Ga", 0.8333, 0.5, 0.4477], ["Ga", 0.0, 0.8333, 0.4477], ["Ga", 1.0, 0.3333, 0.4477], ["N", 0.0, 0.5, 0.4336], ["N", 0.1667, 0.8333, 0.4336], ["N", 0.0, 0.0, 0.4336], ["N", 0.1667, 0.3333, 0.4336], ["N", 0.3333, 0.6667, 0.4336], ["N", 0.3333, 0.1667, 0.4336], ["N", 0.5, 0.5, 0.4336], ["N", 0.6667, 0.8333, 0.4336], ["N", 0.5, 0.0, 0.4336], ["N", 0.6667, 0.3333, 0.4336], ["N", 0.8333, 0.6667, 0.4336], ["N", 0.8333, 0.1667, 0.4336], ["Ga", 0.0, 0.5, 0.3903], ["Ga", 0.1667, 0.8333, 0.3903], ["Ga", 0.0, 0.0, 0.3903], ["Ga", 0.1667, 0.3333, 0.3903], ["Ga", 0.3333, 0.6667, 0.3903], ["Ga", 0.3333, 0.1667, 0.3903], ["Ga", 0.5, 0.5, 0.3903], ["Ga", 0.6667, 0.8333, 0.3903], ["Ga", 0.5, 0.0, 0.3903], ["Ga", 0.6667, 0.3333, 0.3903], ["Ga", 0.8333, 0.6667, 0.3903], ["Ga", 0.8333, 0.1667, 0.3903], ["N", 0.1667, 0.6667, 0.3762], ["N", 0.3333, 1.0, 0.3762], ["N", 0.1667, 0.1667, 0.3762], ["N", 0.3333, 0.5, 0.3762], ["N", 0.5, 0.8333, 0.3762], ["N", 0.5, 0.3333, 0.3762], ["N", 0.6667, 0.6667, 0.3762], ["N", 0.8333, 1.0, 0.3762], ["N", 0.6667, 0.1667, 0.3762], ["N", 0.8333, 0.5, 0.3762], ["N", 0.0, 0.8333, 0.3762], ["N", 1.0, 0.3333, 0.3762], ["H", 0.3333, 1.0, 0.3537], ["H", 0.1667, 0.1667, 0.3537], ["H", 0.3333, 0.5, 0.3537], ["H", 0.5, 0.8333, 0.3537], ["H", 0.6667, 0.6667, 0.3537], ["H", 0.6667, 0.1667, 0.3537], ["H", 0.8333, 0.5, 0.3537], ["H", 0.0, 0.8333, 0.3537], ["H", 1.0, 0.3333, 0.3537], ["Ga", 0.0026, 0.5002, 0.0009], ["Ga", 0.1612, 0.831, 0.0015], ["Ga", 0.0021, 0.0029, 0.9996], ["Ga", 0.1722, 0.3355, 0.9985], ["Ga", 0.3298, 0.6746, 0.0003], ["Ga", 0.3319, 0.1658, 0.0014], ["Ga", 0.5005, 0.5032, 0.9987], ["Ga", 0.6661, 0.8334, 0.0002], ["Ga", 0.5031, 0.0021, 0.0009], ["Ga", 0.6669, 0.3378, 0.9991], ["Ga", 0.835, 0.6714, 0.0013], ["Ga", 0.8378, 0.1677, 0.0001], ["N", 0.1634, 0.6674, 0.0155], ["N", 0.3334, 0.9983, 0.0143], ["N", 0.1671, 0.1682, 0.0147], ["N", 0.3351, 0.5064, 0.0126], ["N", 0.5003, 0.8358, 0.0149], ["N", 0.4999, 0.3366, 0.0135], ["N", 0.6645, 0.6663, 0.0143], ["N", 0.8336, 0.0002, 0.0139], ["N", 0.6707, 0.1718, 0.0133], ["N", 0.8348, 0.5025, 0.0139], ["N", 0.9993, 0.8371, 0.0153], ["N", 0.0041, 0.3326, 0.014], ["Ga", 0.1664, 0.6666, 0.058], ["Ga", 0.3334, 0.9995, 0.0574], ["Ga", 0.1663, 0.167, 0.0574], ["Ga", 0.3336, 0.5007, 0.0566], ["Ga", 0.5001, 0.8335, 0.0576], ["Ga", 0.5005, 0.3343, 0.057], ["Ga", 0.666, 0.6664, 0.0573], ["Ga", 0.8335, 0.9999, 0.0571], ["Ga", 0.6677, 0.1677, 0.057], ["Ga", 0.8337, 0.5003, 0.0572], ["Ga", 0.9999, 0.8341, 0.0578], ["Ga", 0.0009, 0.333, 0.0572], ["N", 0.0, 0.5, 0.0715], ["N", 0.1667, 0.8333, 0.0715], ["N", 0.0, 0.0, 0.0715], ["N", 0.1667, 0.3333, 0.0715], ["N", 0.3333, 0.6667, 0.0715], ["N", 0.3333, 0.1667, 0.0715], ["N", 0.5, 0.5, 0.0715], ["N", 0.6667, 0.8333, 0.0715], ["N", 0.5, 0.0, 0.0715], ["N", 0.6667, 0.3333, 0.0715], ["N", 0.8333, 0.6667, 0.0715], ["N", 0.8333, 0.1667, 0.0715], ["Ga", 0.0, 0.5, 0.1147], ["Ga", 0.1667, 0.8333, 0.1147], ["Ga", 0.0, 0.0, 0.1147], ["Ga", 0.1667, 0.3333, 0.1147], ["Ga", 0.3333, 0.6667, 0.1147], ["Ga", 0.3333, 0.1667, 0.1147], ["Ga", 0.5, 0.5, 0.1147], ["Ga", 0.6667, 0.8333, 0.1147], ["Ga", 0.5, 0.0, 0.1147], ["Ga", 0.6667, 0.3333, 0.1147], ["Ga", 0.8333, 0.6667, 0.1147], ["Ga", 0.8333, 0.1667, 0.1147], ["N", 0.1667, 0.6667, 0.1289], ["N", 0.3333, 1.0, 0.1289], ["N", 0.1667, 0.1667, 0.1289], ["N", 0.3333, 0.5, 0.1289], ["N", 0.5, 0.8333, 0.1289], ["N", 0.5, 0.3333, 0.1289], ["N", 0.6667, 0.6667, 0.1289], ["N", 0.8333, 1.0, 0.1289], ["N", 0.6667, 0.1667, 0.1289], ["N", 0.8333, 0.5, 0.1289], ["N", 0.0, 0.8333, 0.1289], ["N", 1.0, 0.3333, 0.1289], ["Ga", 0.1667, 0.6667, 0.1721], ["Ga", 0.3333, 1.0, 0.1721], ["Ga", 0.1667, 0.1667, 0.1721], ["Ga", 0.3333, 0.5, 0.1721], ["Ga", 0.5, 0.8333, 0.1721], ["Ga", 0.5, 0.3333, 0.1721], ["Ga", 0.6667, 0.6667, 0.1721], ["Ga", 0.8333, 1.0, 0.1721], ["Ga", 0.6667, 0.1667, 0.1721], ["Ga", 0.8333, 0.5, 0.1721], ["Ga", 0.0, 0.8333, 0.1721], ["Ga", 1.0, 0.3333, 0.1721], ["N", 0.0, 0.5, 0.1863], ["N", 0.1667, 0.8333, 0.1863], ["N", 0.0, 0.0, 0.1863], ["N", 0.1667, 0.3333, 0.1863], ["N", 0.3333, 0.6667, 0.1863], ["N", 0.3333, 0.1667, 0.1863], ["N", 0.5, 0.5, 0.1863], ["N", 0.6667, 0.8333, 0.1863], ["N", 0.5, 0.0, 0.1863], ["N", 0.6667, 0.3333, 0.1863], ["N", 0.8333, 0.6667, 0.1863], ["N", 0.8333, 0.1667, 0.1863], ["Ga", 0.0, 0.5, 0.2295], ["Ga", 0.1667, 0.8333, 0.2295], ["Ga", 0.0, 0.0, 0.2295], ["Ga", 0.1667, 0.3333, 0.2295], ["Ga", 0.3333, 0.6667, 0.2295], ["Ga", 0.3333, 0.1667, 0.2295], ["Ga", 0.5, 0.5, 0.2295], ["Ga", 0.6667, 0.8333, 0.2295], ["Ga", 0.5, 0.0, 0.2295], ["Ga", 0.6667, 0.3333, 0.2295], ["Ga", 0.8333, 0.6667, 0.2295], ["Ga", 0.8333, 0.1667, 0.2295], ["N", 0.1667, 0.6667, 0.2436], ["N", 0.3333, 1.0, 0.2436], ["N", 0.1667, 0.1667, 0.2436], ["N", 0.3333, 0.5, 0.2436], ["N", 0.5, 0.8333, 0.2436], ["N", 0.5, 0.3333, 0.2436], ["N", 0.6667, 0.6667, 0.2436], ["N", 0.8333, 1.0, 0.2436], ["N", 0.6667, 0.1667, 0.2436], ["N", 0.8333, 0.5, 0.2436], ["N", 0.0, 0.8333, 0.2436], ["N", 1.0, 0.3333, 0.2436], ["H", 0.3333, 1.0, 0.2662], ["H", 0.1667, 0.1667, 0.2662], ["H", 0.3333, 0.5, 0.2662], ["H", 0.5, 0.8333, 0.2662], ["H", 0.6667, 0.6667, 0.2662], ["H", 0.6667, 0.1667, 0.2662], ["H", 0.8333, 0.5, 0.2662], ["H", 0.0, 0.8333, 0.2662], ["H", 1.0, 0.3333, 0.2662], ["O", 0.3166, 0.6583, 0.6587], ["O", 0.5051, 0.2648, 0.8339], ["O", 0.4607, 0.9622, 0.6636], ["O", 0.6827, 0.514, 0.7171], ["O", 0.2372, 0.8642, 0.8037], ["Lu", 0.3531, 0.5149, 0.6806], ["O", 0.5572, 0.8364, 0.9039], ["Lu", 0.7874, 0.456, 0.6846], ["O", 0.644, 0.8311, 0.9601], ["O", 0.6583, 0.1734, 0.7936], ["O", 0.0277, 0.3201, 0.839], ["O", 0.1759, 0.3367, 0.6604], ["O", 0.8941, 0.1605, 0.7747], ["Lu", 0.5438, 0.211, 0.8784], ["O", 0.4589, 0.6583, 0.7764], ["O", 0.3783, 0.1515, 0.7748], ["Lu", 0.8539, 0.2361, 0.8679], ["Lu", 0.2825, 0.7785, 0.6897], ["Lu", 0.9862, 0.841, 0.9333], ["O", 0.8827, 0.3811, 0.717], ["O", 0.5247, 0.9078, 0.8089], ["O", 0.7223, 0.8648, 0.7708], ["O", 0.1686, 0.5556, 0.7742], ["Lu", 0.7481, 0.014, 0.8059], ["O", 0.5775, 0.2176, 0.7241], ["Lu", 0.5103, 0.3509, 0.7413], ["O", 0.8317, 0.6964, 0.9611], ["Lu", 0.6984, 0.5356, 0.9327], ["Lu", 0.1378, 0.6281, 0.9272], ["O", 0.9834, 0.3192, 0.9044], ["Lu", 0.46, 0.6713, 0.9363], ["O", 0.8802, 0.4239, 0.7776], ["O", 0.6389, 0.3, 0.6589], ["O", 0.3622, 0.4355, 0.8442], ["O", 0.6867, 0.1719, 0.9039], ["O", 0.0069, 0.0083, 0.9587], ["Lu", 0.555, 0.835, 0.7416], ["Lu", 0.7486, 0.2159, 0.7479], ["O", 0.0096, 0.1664, 0.7112], ["O", 0.4903, 0.6601, 0.7142], ["O", 0.2053, 0.2681, 0.8978], ["Lu", 0.0125, 0.3488, 0.6857], ["O", 0.0137, 0.007, 0.6618], ["Lu", 0.2085, 0.7992, 0.8606], ["Lu", 0.0331, 0.1857, 0.9314], ["O", 0.7535, 0.0196, 0.8545], ["O", 0.8648, 0.8984, 0.8171], ["O", 0.0783, 0.5869, 0.8724], ["O", 0.4281, 0.9927, 0.8583], ["Lu", 0.3288, 0.7268, 0.7986], ["O", 0.3527, 0.1263, 0.9033], ["O", 0.8492, 0.856, 0.711], ["Lu", 0.7068, 0.3874, 0.8089], ["Lu", 0.2013, 0.4636, 0.8686], ["Lu", 0.3061, 0.4976, 0.7483], ["O", 0.2138, 0.3348, 0.7797], ["O", 0.3177, 0.702, 0.96], ["Lu", 0.3624, 0.3106, 0.9312], ["O", 0.7411, 0.5788, 0.8311], ["O", 0.1607, 0.8198, 0.6598], ["O", 0.8887, 0.5436, 0.9155], ["Lu", 0.5667, 0.5264, 0.861], ["O", 0.0195, 0.8124, 0.8537], ["O", 0.0153, 0.485, 0.9609], ["O", 0.342, 0.1908, 0.658], ["O", 0.5038, 0.5099, 0.9554], ["O", 0.9781, 0.989, 0.8982], ["O", 0.7196, 0.0286, 0.7241], ["O", 0.3323, 0.1531, 0.9611], ["O", 0.317, 0.6877, 0.844], ["Lu", 0.9182, 0.0093, 0.7473], ["O", 0.564, 0.454, 0.7838], ["Lu", 0.064, 0.9182, 0.8098], ["Lu", 0.0381, 0.352, 0.7942], ["O", 0.2503, 0.0334, 0.707], ["Lu", 0.2506, 0.9577, 0.7494], ["Lu", 0.662, 0.0009, 0.9348], ["O", 0.1828, 0.5253, 0.7132], ["Lu", 0.4491, 0.0636, 0.8109], ["O", 0.1776, 0.8353, 0.9059], ["Lu", 0.3442, 0.2964, 0.8084], ["Lu", 0.651, 0.6806, 0.7982], ["Lu", 0.8214, 0.0109, 0.6835], ["Lu", 0.8851, 0.5839, 0.8693], ["O", 0.7688, 0.3623, 0.8546], ["O", 0.5222, 0.5218, 0.6593], ["O", 0.5463, 0.3974, 0.8988], ["Lu", 0.8264, 0.8586, 0.8633], ["O", 0.3438, 0.3608, 0.7171], ["O", 0.9759, 0.4906, 0.6607], ["O", 0.8467, 0.166, 0.9578], ["O", 0.1967, 0.1057, 0.8308], ["O", 0.8392, 0.662, 0.6635], ["Lu", 0.6723, 0.6717, 0.6905], ["Lu", 0.1918, 0.1785, 0.6887], ["Lu", 0.3289, 0.9849, 0.939], ["O", 0.1983, 0.3244, 0.9583], ["O", 0.5112, 0.0117, 0.9595], ["Lu", 0.5239, 0.8554, 0.8589], ["O", 0.3752, 0.857, 0.7384], ["O", 0.6765, 0.831, 0.6605], ["Lu", 0.84, 0.3432, 0.9356], ["O", 0.757, 0.6747, 0.8916], ["O", 0.0611, 0.9493, 0.7637], ["O", 0.6779, 0.3606, 0.9583], ["O", 0.0927, 0.7452, 0.7204], ["O", 0.6095, 0.7263, 0.8431], ["Lu", 0.0288, 0.5559, 0.7425], ["Lu", 0.1782, 0.0887, 0.8771], ["Lu", 0.0177, 0.8361, 0.6876], ["O", 0.2875, 0.5764, 0.9075], ["O", 0.1425, 0.8254, 0.9606], ["O", 0.8492, 0.1848, 0.6597], ["Lu", 0.4688, 0.1359, 0.683]]}, "structure_after_r2scan": {"lattice_angstrom": [[9.567, 5.524, 0.0], [-9.567, 5.524, 0.0], [0.0, 0.0, 45.267]], "sites_fractional": [["Ga", 0.9995, 0.501, 0.6204], ["Ga", 0.168, 0.8321, 0.6194], ["Ga", 0.0023, 0.0006, 0.6203], ["Ga", 0.1679, 0.3324, 0.6185], ["Ga", 0.3318, 0.6656, 0.6183], ["Ga", 0.3346, 0.1689, 0.6181], ["Ga", 0.5062, 0.5008, 0.6189], ["Ga", 0.667, 0.8308, 0.62], ["Ga", 0.4951, 0.9907, 0.6221], ["Ga", 0.6615, 0.3258, 0.6185], ["Ga", 0.8344, 0.6653, 0.6208], ["Ga", 0.8344, 0.1691, 0.6191], ["N", 0.1649, 0.6649, 0.605], ["N", 0.3346, 0.9996, 0.6058], ["N", 0.1658, 0.1657, 0.6051], ["N", 0.336, 0.4992, 0.6056], ["N", 0.5007, 0.8312, 0.6058], ["N", 0.5012, 0.3342, 0.6043], ["N", 0.6717, 0.6679, 0.6053], ["N", 0.8352, 0.0005, 0.6062], ["N", 0.6622, 0.1586, 0.606], ["N", 0.8303, 0.4971, 0.6062], ["N", 0.9998, 0.8323, 0.6064], ["N", 0.0024, 0.3357, 0.6055], ["Ga", 0.166, 0.6662, 0.5623], ["Ga", 0.334, 0.9998, 0.5628], ["Ga", 0.1662, 0.1663, 0.5622], ["Ga", 0.3339, 0.4999, 0.5624], ["Ga", 0.5006, 0.8339, 0.5627], ["Ga", 0.5003, 0.3338, 0.5619], ["Ga", 0.6679, 0.6671, 0.5625], ["Ga", 0.8338, 0.0, 0.563], ["Ga", 0.6654, 0.1647, 0.5628], ["Ga", 0.833, 0.5001, 0.5629], ["Ga", 0.9996, 0.8331, 0.5629], ["Ga", 0.0004, 0.3341, 0.5625], ["N", 0.0, 0.5, 0.5483], ["N", 0.1667, 0.8333, 0.5483], ["N", 0.0, 0.0, 0.5483], ["N", 0.1667, 0.3333, 0.5483], ["N", 0.3333, 0.6667, 0.5483], ["N", 0.3333, 0.1667, 0.5483], ["N", 0.5, 0.5, 0.5483], ["N", 0.6667, 0.8333, 0.5483], ["N", 0.5, 0.0, 0.5483], ["N", 0.6667, 0.3333, 0.5483], ["N", 0.8333, 0.6667, 0.5483], ["N", 0.8333, 0.1667, 0.5483], ["Ga", 0.0, 0.5, 0.5051], ["Ga", 0.1667, 0.8333, 0.5051], ["Ga", 0.0, 0.0, 0.5051], ["Ga", 0.1667, 0.3333, 0.5051], ["Ga", 0.3333, 0.6667, 0.5051], ["Ga", 0.3333, 0.1667, 0.5051], ["Ga", 0.5, 0.5, 0.5051], ["Ga", 0.6667, 0.8333, 0.5051], ["Ga", 0.5, 0.0, 0.5051], ["Ga", 0.6667, 0.3333, 0.5051], ["Ga", 0.8333, 0.6667, 0.5051], ["Ga", 0.8333, 0.1667, 0.5051], ["N", 0.1667, 0.6667, 0.4909], ["N", 0.3333, 1.0, 0.4909], ["N", 0.1667, 0.1667, 0.4909], ["N", 0.3333, 0.5, 0.4909], ["N", 0.5, 0.8333, 0.4909], ["N", 0.5, 0.3333, 0.4909], ["N", 0.6667, 0.6667, 0.4909], ["N", 0.8333, 1.0, 0.4909], ["N", 0.6667, 0.1667, 0.4909], ["N", 0.8333, 0.5, 0.4909], ["N", 0.0, 0.8333, 0.4909], ["N", 1.0, 0.3333, 0.4909], ["Ga", 0.1667, 0.6667, 0.4477], ["Ga", 0.3333, 1.0, 0.4477], ["Ga", 0.1667, 0.1667, 0.4477], ["Ga", 0.3333, 0.5, 0.4477], ["Ga", 0.5, 0.8333, 0.4477], ["Ga", 0.5, 0.3333, 0.4477], ["Ga", 0.6667, 0.6667, 0.4477], ["Ga", 0.8333, 1.0, 0.4477], ["Ga", 0.6667, 0.1667, 0.4477], ["Ga", 0.8333, 0.5, 0.4477], ["Ga", 0.0, 0.8333, 0.4477], ["Ga", 1.0, 0.3333, 0.4477], ["N", 0.0, 0.5, 0.4336], ["N", 0.1667, 0.8333, 0.4336], ["N", 0.0, 0.0, 0.4336], ["N", 0.1667, 0.3333, 0.4336], ["N", 0.3333, 0.6667, 0.4336], ["N", 0.3333, 0.1667, 0.4336], ["N", 0.5, 0.5, 0.4336], ["N", 0.6667, 0.8333, 0.4336], ["N", 0.5, 0.0, 0.4336], ["N", 0.6667, 0.3333, 0.4336], ["N", 0.8333, 0.6667, 0.4336], ["N", 0.8333, 0.1667, 0.4336], ["Ga", 0.0, 0.5, 0.3903], ["Ga", 0.1667, 0.8333, 0.3903], ["Ga", 0.0, 0.0, 0.3903], ["Ga", 0.1667, 0.3333, 0.3903], ["Ga", 0.3333, 0.6667, 0.3903], ["Ga", 0.3333, 0.1667, 0.3903], ["Ga", 0.5, 0.5, 0.3903], ["Ga", 0.6667, 0.8333, 0.3903], ["Ga", 0.5, 0.0, 0.3903], ["Ga", 0.6667, 0.3333, 0.3903], ["Ga", 0.8333, 0.6667, 0.3903], ["Ga", 0.8333, 0.1667, 0.3903], ["N", 0.1667, 0.6667, 0.3762], ["N", 0.3333, 1.0, 0.3762], ["N", 0.1667, 0.1667, 0.3762], ["N", 0.3333, 0.5, 0.3762], ["N", 0.5, 0.8333, 0.3762], ["N", 0.5, 0.3333, 0.3762], ["N", 0.6667, 0.6667, 0.3762], ["N", 0.8333, 1.0, 0.3762], ["N", 0.6667, 0.1667, 0.3762], ["N", 0.8333, 0.5, 0.3762], ["N", 0.0, 0.8333, 0.3762], ["N", 1.0, 0.3333, 0.3762], ["H", 0.3333, 1.0, 0.3537], ["H", 0.1667, 0.1667, 0.3537], ["H", 0.3333, 0.5, 0.3537], ["H", 0.5, 0.8333, 0.3537], ["H", 0.6667, 0.6667, 0.3537], ["H", 0.6667, 0.1667, 0.3537], ["H", 0.8333, 0.5, 0.3537], ["H", 0.0, 0.8333, 0.3537], ["H", 1.0, 0.3333, 0.3537], ["Ga", 0.0019, 0.4995, 0.0009], ["Ga", 0.1604, 0.8312, 0.0017], ["Ga", 0.0011, 0.0019, 0.9996], ["Ga", 0.171, 0.3342, 0.9985], ["Ga", 0.3287, 0.6737, 0.0001], ["Ga", 0.3314, 0.1654, 0.0014], ["Ga", 0.4995, 0.5024, 0.9988], ["Ga", 0.665, 0.8324, 0.0002], ["Ga", 0.502, 0.0013, 0.0011], ["Ga", 0.666, 0.3371, 0.9993], ["Ga", 0.8337, 0.6706, 0.0013], ["Ga", 0.8369, 0.1666, 0.0002], ["N", 0.1631, 0.6672, 0.0154], ["N", 0.333, 0.9983, 0.0144], ["N", 0.1665, 0.1674, 0.0147], ["N", 0.3341, 0.5053, 0.0126], ["N", 0.4992, 0.8347, 0.0149], ["N", 0.4991, 0.3361, 0.0136], ["N", 0.6637, 0.6655, 0.0143], ["N", 0.8327, 0.9992, 0.014], ["N", 0.67, 0.1709, 0.0134], ["N", 0.8343, 0.5021, 0.014], ["N", 0.998, 0.8363, 0.0154], ["N", 0.0033, 0.3317, 0.014], ["Ga", 0.1664, 0.6667, 0.0579], ["Ga", 0.3333, 0.9996, 0.0575], ["Ga", 0.1661, 0.1668, 0.0573], ["Ga", 0.3334, 0.5006, 0.0565], ["Ga", 0.4999, 0.8333, 0.0575], ["Ga", 0.5002, 0.3343, 0.057], ["Ga", 0.6659, 0.6663, 0.0573], ["Ga", 0.8335, 0.9998, 0.0571], ["Ga", 0.6675, 0.1676, 0.057], ["Ga", 0.8337, 0.5004, 0.0571], ["Ga", 0.9997, 0.8341, 0.0578], ["Ga", 0.0009, 0.3329, 0.0571], ["N", 0.0, 0.5, 0.0715], ["N", 0.1667, 0.8333, 0.0715], ["N", 0.0, 0.0, 0.0715], ["N", 0.1667, 0.3333, 0.0715], ["N", 0.3333, 0.6667, 0.0715], ["N", 0.3333, 0.1667, 0.0715], ["N", 0.5, 0.5, 0.0715], ["N", 0.6667, 0.8333, 0.0715], ["N", 0.5, 0.0, 0.0715], ["N", 0.6667, 0.3333, 0.0715], ["N", 0.8333, 0.6667, 0.0715], ["N", 0.8333, 0.1667, 0.0715], ["Ga", 0.0, 0.5, 0.1147], ["Ga", 0.1667, 0.8333, 0.1147], ["Ga", 0.0, 0.0, 0.1147], ["Ga", 0.1667, 0.3333, 0.1147], ["Ga", 0.3333, 0.6667, 0.1147], ["Ga", 0.3333, 0.1667, 0.1147], ["Ga", 0.5, 0.5, 0.1147], ["Ga", 0.6667, 0.8333, 0.1147], ["Ga", 0.5, 0.0, 0.1147], ["Ga", 0.6667, 0.3333, 0.1147], ["Ga", 0.8333, 0.6667, 0.1147], ["Ga", 0.8333, 0.1667, 0.1147], ["N", 0.1667, 0.6667, 0.1289], ["N", 0.3333, 1.0, 0.1289], ["N", 0.1667, 0.1667, 0.1289], ["N", 0.3333, 0.5, 0.1289], ["N", 0.5, 0.8333, 0.1289], ["N", 0.5, 0.3333, 0.1289], ["N", 0.6667, 0.6667, 0.1289], ["N", 0.8333, 1.0, 0.1289], ["N", 0.6667, 0.1667, 0.1289], ["N", 0.8333, 0.5, 0.1289], ["N", 0.0, 0.8333, 0.1289], ["N", 1.0, 0.3333, 0.1289], ["Ga", 0.1667, 0.6667, 0.1721], ["Ga", 0.3333, 1.0, 0.1721], ["Ga", 0.1667, 0.1667, 0.1721], ["Ga", 0.3333, 0.5, 0.1721], ["Ga", 0.5, 0.8333, 0.1721], ["Ga", 0.5, 0.3333, 0.1721], ["Ga", 0.6667, 0.6667, 0.1721], ["Ga", 0.8333, 1.0, 0.1721], ["Ga", 0.6667, 0.1667, 0.1721], ["Ga", 0.8333, 0.5, 0.1721], ["Ga", 0.0, 0.8333, 0.1721], ["Ga", 1.0, 0.3333, 0.1721], ["N", 0.0, 0.5, 0.1863], ["N", 0.1667, 0.8333, 0.1863], ["N", 0.0, 0.0, 0.1863], ["N", 0.1667, 0.3333, 0.1863], ["N", 0.3333, 0.6667, 0.1863], ["N", 0.3333, 0.1667, 0.1863], ["N", 0.5, 0.5, 0.1863], ["N", 0.6667, 0.8333, 0.1863], ["N", 0.5, 0.0, 0.1863], ["N", 0.6667, 0.3333, 0.1863], ["N", 0.8333, 0.6667, 0.1863], ["N", 0.8333, 0.1667, 0.1863], ["Ga", 0.0, 0.5, 0.2295], ["Ga", 0.1667, 0.8333, 0.2295], ["Ga", 0.0, 0.0, 0.2295], ["Ga", 0.1667, 0.3333, 0.2295], ["Ga", 0.3333, 0.6667, 0.2295], ["Ga", 0.3333, 0.1667, 0.2295], ["Ga", 0.5, 0.5, 0.2295], ["Ga", 0.6667, 0.8333, 0.2295], ["Ga", 0.5, 0.0, 0.2295], ["Ga", 0.6667, 0.3333, 0.2295], ["Ga", 0.8333, 0.6667, 0.2295], ["Ga", 0.8333, 0.1667, 0.2295], ["N", 0.1667, 0.6667, 0.2436], ["N", 0.3333, 1.0, 0.2436], ["N", 0.1667, 0.1667, 0.2436], ["N", 0.3333, 0.5, 0.2436], ["N", 0.5, 0.8333, 0.2436], ["N", 0.5, 0.3333, 0.2436], ["N", 0.6667, 0.6667, 0.2436], ["N", 0.8333, 1.0, 0.2436], ["N", 0.6667, 0.1667, 0.2436], ["N", 0.8333, 0.5, 0.2436], ["N", 0.0, 0.8333, 0.2436], ["N", 1.0, 0.3333, 0.2436], ["H", 0.3333, 1.0, 0.2662], ["H", 0.1667, 0.1667, 0.2662], ["H", 0.3333, 0.5, 0.2662], ["H", 0.5, 0.8333, 0.2662], ["H", 0.6667, 0.6667, 0.2662], ["H", 0.6667, 0.1667, 0.2662], ["H", 0.8333, 0.5, 0.2662], ["H", 0.0, 0.8333, 0.2662], ["H", 1.0, 0.3333, 0.2662], ["O", 0.3194, 0.6583, 0.6587], ["O", 0.507, 0.2657, 0.8339], ["O", 0.4616, 0.9622, 0.6634], ["O", 0.6849, 0.5128, 0.7168], ["O", 0.2384, 0.8643, 0.8028], ["Lu", 0.3552, 0.5141, 0.6807], ["O", 0.5541, 0.8348, 0.904], ["Lu", 0.7907, 0.4558, 0.6844], ["O", 0.6422, 0.8293, 0.9602], ["O", 0.6606, 0.1748, 0.7935], ["O", 0.0267, 0.3174, 0.8391], ["O", 0.178, 0.3361, 0.6604], ["O", 0.8947, 0.1595, 0.7745], ["Lu", 0.5405, 0.2079, 0.8784], ["O", 0.4602, 0.6567, 0.7769], ["O", 0.3796, 0.1514, 0.7747], ["Lu", 0.8527, 0.2344, 0.8682], ["Lu", 0.2832, 0.7777, 0.6895], ["Lu", 0.9847, 0.8383, 0.9333], ["O", 0.8838, 0.3796, 0.7171], ["O", 0.5263, 0.9074, 0.8082], ["O", 0.7244, 0.864, 0.7708], ["O", 0.1706, 0.5546, 0.7743], ["Lu", 0.7498, 0.0134, 0.8057], ["O", 0.5781, 0.2161, 0.7243], ["Lu", 0.513, 0.3515, 0.741], ["O", 0.8306, 0.6942, 0.9611], ["Lu", 0.6968, 0.533, 0.9326], ["Lu", 0.1356, 0.6195, 0.9264], ["O", 0.9816, 0.3199, 0.9049], ["Lu", 0.4591, 0.6683, 0.9361], ["O", 0.8836, 0.4251, 0.7778], ["O", 0.6405, 0.3001, 0.659], ["O", 0.3629, 0.4337, 0.8436], ["O", 0.6837, 0.1695, 0.904], ["O", 0.0048, 0.006, 0.9588], ["Lu", 0.5546, 0.8331, 0.7419], ["Lu", 0.7485, 0.2145, 0.7476], ["O", 0.0104, 0.1648, 0.7112], ["O", 0.4935, 0.6596, 0.7145], ["O", 0.202, 0.2682, 0.8975], ["Lu", 0.0142, 0.3468, 0.6859], ["O", 0.0146, 0.0071, 0.6619], ["Lu", 0.2094, 0.799, 0.8611], ["Lu", 0.0297, 0.1825, 0.9312], ["O", 0.754, 0.0176, 0.8544], ["O", 0.8645, 0.8946, 0.8173], ["O", 0.0798, 0.5855, 0.8724], ["O", 0.4288, 0.9919, 0.8582], ["Lu", 0.3291, 0.7258, 0.7989], ["O", 0.3468, 0.1227, 0.9031], ["O", 0.8509, 0.8554, 0.7111], ["Lu", 0.7104, 0.3884, 0.8087], ["Lu", 0.2029, 0.4623, 0.8679], ["Lu", 0.3079, 0.4969, 0.7486], ["O", 0.2132, 0.3328, 0.7798], ["O", 0.3152, 0.697, 0.9598], ["Lu", 0.3591, 0.3087, 0.9311], ["O", 0.7445, 0.5797, 0.8311], ["O", 0.1614, 0.8185, 0.6596], ["O", 0.8862, 0.5383, 0.9156], ["Lu", 0.5665, 0.5208, 0.8606], ["O", 0.0216, 0.8128, 0.854], ["O", 0.0126, 0.4835, 0.9611], ["O", 0.3427, 0.1891, 0.6579], ["O", 0.5024, 0.5071, 0.9556], ["O", 0.9758, 0.9885, 0.8984], ["O", 0.7181, 0.0269, 0.7242], ["O", 0.3341, 0.1534, 0.9611], ["O", 0.318, 0.6869, 0.8443], ["Lu", 0.9207, 0.0071, 0.7473], ["O", 0.5659, 0.453, 0.7838], ["Lu", 0.0644, 0.9159, 0.8099], ["Lu", 0.0379, 0.3506, 0.7943], ["O", 0.2506, 0.031, 0.7069], ["Lu", 0.2512, 0.9562, 0.7495], ["Lu", 0.6584, 0.9985, 0.9349], ["O", 0.1848, 0.5243, 0.7133], ["Lu", 0.4507, 0.0634, 0.8106], ["O", 0.177, 0.8284, 0.9065], ["Lu", 0.3443, 0.2944, 0.8078], ["Lu", 0.6519, 0.6799, 0.7985], ["Lu", 0.8209, 0.0099, 0.6836], ["Lu", 0.8858, 0.5808, 0.8696], ["O", 0.7677, 0.3607, 0.8548], ["O", 0.5243, 0.5225, 0.6592], ["O", 0.5421, 0.3946, 0.899], ["Lu", 0.8261, 0.8547, 0.8635], ["O", 0.345, 0.3593, 0.7174], ["O", 0.9793, 0.4898, 0.6607], ["O", 0.8443, 0.1632, 0.958], ["O", 0.1977, 0.1047, 0.8305], ["O", 0.8411, 0.6609, 0.6634], ["Lu", 0.6752, 0.6716, 0.6907], ["Lu", 0.1931, 0.1774, 0.689], ["Lu", 0.3266, 0.9825, 0.939], ["O", 0.1947, 0.3198, 0.9583], ["O", 0.5076, 0.0079, 0.9598], ["Lu", 0.5255, 0.8549, 0.8588], ["O", 0.3732, 0.8525, 0.7384], ["O", 0.6802, 0.8306, 0.6602], ["Lu", 0.8362, 0.3401, 0.9359], ["O", 0.758, 0.6724, 0.8919], ["O", 0.0605, 0.9451, 0.7639], ["O", 0.6758, 0.359, 0.9587], ["O", 0.0925, 0.7443, 0.7203], ["O", 0.6087, 0.7229, 0.8437], ["Lu", 0.0328, 0.5557, 0.7421], ["Lu", 0.1751, 0.0893, 0.8767], ["Lu", 0.0189, 0.8359, 0.6876], ["O", 0.2872, 0.5693, 0.9074], ["O", 0.1419, 0.8294, 0.9612], ["O", 0.8518, 0.1838, 0.6595], ["Lu", 0.4701, 0.1356, 0.683]]}, "definitions": "The barrier for holes is the channel's valence edge less the insulator's, and that for electrons is the insulator's conduction edge less the channel's. By our own rule, the glass's valence edge passes over one filled level for every 20 anions, which in oxides usually puts it 0.2 to 0.7 eV under the highest, and with nitrogen can put it further. Its conduction edge passes over up to as many empty levels that are spread over fewer than ten atoms.", "run_times": ["r²SCAN and HSE06 on the channel's crystal (4 atoms): 11 s on 16 vCPUs (Intel Xeon).", "melt, quench and vibrations of the glass with PET-MAD, 6 runs (100 atoms): 776 to 1,995 s each on 4 vCPUs (AMD EPYC, Intel Xeon).", "r²SCAN relaxation of the glass in the DFT code, 6 runs (100 atoms): 135 to 831 s each on 16 vCPUs (AMD EPYC).", "levels of the glass in the DFT code, once with HSE06 and twice with dielectric-dependent PBE0, 6 runs (100 atoms): 531 to 915 s each on 16 vCPUs (AMD EPYC, Intel Xeon).", "melt and quench of the insulator on the channel with PET-MAD, 10 runs (282 atoms): 927 to 1,490 s each on 16 vCPUs (AMD EPYC, Intel Xeon).", "r²SCAN relaxation of the stack in the DFT code, 10 runs (372 atoms): 522 to 784 s each on 16 vCPUs (AMD EPYC, Intel Xeon)."]}